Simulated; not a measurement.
{"formula": "SrAg3Ga3", "space_group": "R-3m", "property": "optical response and colour of a metal", "method": {"name": "r²SCAN", "program": "dft", "known_error": "In our tests on 21 metals, its reflectance near 633 nm missed the measured one by 4 percentage points in the median, but by 19 to 28 in copper, TiN and AuAl₂, and in an earlier test by 38 in VN."}, "notes": ["The spectrum is that of independent particles, without local fields or spin–orbit coupling. The free electrons' damping isn't calculated, but taken as 0.1 eV. The transitions between bands are smeared by 0.1 eV, and their lifetimes, which would smooth peaks and dips, are left out.", "A reflectance is a flat surface's at normal incidence, and the colour is that of its mirror reflection in daylight. They and ε are means over polarisations. The film is free-standing and has that mean ε, and the sunlight is AM1.5G. The sphere is far smaller than the wavelength, and a value for a range is a mean over photon energy.", "r²SCAN puts the filled d bands of Ag too high, so any transitions from them begin too low, in a true metal by some tenths of an eV.", "The lowest plasmon is taken as the first energy at which ε₁ rises through zero with an ε₂ under 2, or under 5 if that zero is sharp. The strongest peak of energy loss can lie far higher. Over 8 eV ε₁ often grazes zero, so the plasmon can be many eV wide, and another zero could have counted. Its energy hasn't been tested against measurement."], "structure": {"cell": {"a": 7.449, "c": 17.879}, "sites": [["Sr", "6c", 0, 0, 0.1276], ["Ag", "18h", 0.1282, 0.8718, 0.6931], ["Ga", "18h", 0.1227, 0.8773, 0.4365]], "relaxed_in": "r²SCAN", "starting_structure": "a calculated one from the Alexandria database"}, "values": {"unscreened_plasma_energy_of_free_electrons_eV": 4.05, "least_unscreened_plasma_energy_over_polarisations_eV": 3.91, "polarisation_of_plasmon_and_onset": "none, as they are those of the mean ε", "lowest_plasmon_eV": 10.79, "interband_onset_eV": null, "reflectance_percent": {"450 nm": 67, "550 nm": 70, "633 nm": 70, "650 nm": 70}, "permittivity_at_633_nm": {"ε1": -14, "ε2": 24}, "interband_ε2": {"0.5 eV": 108, "0.75 eV": 60, "1 eV": 56, "1.25 eV": 41, "1.5 eV": 33, "2 eV": 23, "3 eV": 9.8, "5 eV": 3.7}, "plasmonic_quality_−ε1/ε2_at_633_nm": 0.61, "colour_CIELAB": {"L*": 87, "a*": -1, "b*": 2, "C*": 2}, "sunlight_absorbed_by_an_opaque_piece_percent": 30, "daylight_through_a_10_nm_film_percent": 20, "width_of_hyperbolic_range_eV": 0.0, "absorption_of_a_small_sphere_in_water_um2_per_um3": {"400 to 700 nm": 14, "700 to 1350 nm": 3.5}, "mean_interband_ε2_from_800_to_2500_nm": 55}, "ground_state": {"method": "r²SCAN", "program": "dft", "energy_above_hull_meV_per_atom": 95, "magnetic_order": "none"}, "notes_on_the_results": {"notes": ["The free electrons' plasma energy is 4.05 eV (3.9 across c and 4.3 along c). With the transitions between bands, the lowest plasmon lies at 10.79 eV, where the mean ε₁ rises through zero and ε₂, with the free electrons' part, is 1.0.", "The mean ε₂ of the transitions between bands is already over 1 at 0.3 eV, the lowest energy that is looked at, so no onset is given. A clear window, in which it stays under 1 just above the plasmon, is looked for only where the plasmon lies under 5 eV.", "At 633 nm, depending on the polarisation, it reflects 67% across c and 76% along c, a contrast of 9 points.", "The absorption of a small sphere of it in water has no strong, clear peak between 0.5 and 5 eV, but rises to 133 μm² per μm³ by 5 eV. The sphere's plasmon needs ε₁ near −3.5 and a small ε₂."]}, "run_times": {"this_property": ["r²SCAN single point with independent-particle optics (14 atoms, 6×6×6 k-mesh, 200 bands, k·p interpolation between the k-points): 3.6 min on 4 vCPUs (Intel Xeon)."]}}